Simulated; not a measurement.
{"formula": "Y3FeTe", "space_group": "P2_1/m", "property": "magnetic moments under pressure", "method": {"name": "r²SCAN+rVV10, from cells of slightly less and more volume with the shape and atoms relaxed, at 0 K", "program": "dft", "known_error": "In our tests of r²SCAN on three strongly magnetic metals, the net moment's fall with pressure was within 12% of the measured one in two of them, but three times too small in YFe₂, and in 29 crystals whose d ln m/d ln V was 1 or more, another meta-GGA found no magnetic order in half, and typically differed by a factor of two in the rest."}, "notes": ["The values leave out spin–orbit coupling.", "The remaining notes are on the crystal's structure and ground state.", "r²SCAN+rVV10 can give a metal moments that are too large, or that the real one lacks, and can choose the wrong order."], "values": {"log_moment_slope_with_log_volume": 0.73, "hydrostatic_bulk_modulus_GPa": 59.2}, "structure": {"cell": {"a": 8.335, "b": 3.938, "c": 8.43, "beta": 108.17}, "sites": [["Y", "2e", 0.0677, 0.25, 0.231], ["Y", "2e", 0.315, 0.25, 0.9268], ["Y", "2e", 0.6747, 0.25, 0.4107], ["Fe", "2e", 0.0629, 0.25, 0.577], ["Te", "2e", 0.6244, 0.25, 0.7677]], "relaxed_in": "r²SCAN+rVV10", "starting_structure": "a calculated one from the Alexandria database"}, "ground_state": {"method": "r²SCAN+rVV10", "program": "dft", "energy_above_hull_meV_per_atom": 48, "magnetic_order": "antiferromagnetic"}, "notes_on_the_results": {"notes": ["With 2% less and more volume (steps of 0.02 in ln V), and the shape and atoms relaxed, in the same magnetic order, the pressure changes by +1.24 and −1.13 GPa, which is a bulk modulus of 59.2 GPa. Each 1% of volume changes a by 0.33%, b by 0.29% and c by 0.34%, and the angles too.", "The integral of the spin density's size, which is 0.88 μB per atom, changes by −1.52% when squeezed and by +1.41% when stretched, so d ln m/d ln V is 0.73."]}, "run_times": {"this_property": ["r²SCAN+rVV10 relaxation in a fixed cell, 9 runs (20 atoms, 168 k-points, spin-polarised): from 62 s (2 steps) to 2.7 min (4 steps) on 16 vCPUs (AMD EPYC), summing to 16 min."]}}